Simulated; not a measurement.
{"formula": "Zr6TiRh5", "space_group": "Immm", "property": "electric field gradients and quadrupole couplings", "method": {"name": "r²SCAN", "program": "dft", "known_error": "In our tests on 74 crystals, none a known magnet or with a U, 83 quadrupole couplings lay typically 10% from the measured ones, but small ones can be far off, and in four salts with nearly degenerate d orbitals Fe's Mössbauer splittings were mostly 1.6 to 3 times too large."}, "notes": ["The gradients are for atoms at rest. Vzz is the tensor's principal value of largest size. A coupling is the size of eQVzz/h, for the isotope's tabulated quadrupole moment Q (Stone, IAEA, INDC(NDS)-0833, 2021). A site's number counts its element's sites in the structure's order.", "The gradients are those of the magnetic state, whose order, uneven filling of the orbitals or slight distortion can give a site a gradient or an asymmetry that the structure's symmetry forbids. Where it makes a site's atoms differ, the largest is given. An NQR line leaves out the hyperfine field of that order, which would split it.", "The remaining notes are on the crystal's structure and ground state.", "r²SCAN can give a metal moments that are too large, or that the real one lacks, and can choose the wrong order."], "caution": "Some of these results are doubtful; see the notes after them.", "structure": {"cell": {"a": 4.636, "b": 6.659, "c": 13.981}, "sites": [["Zr", "4g", 0, 0.2582, 0], ["Zr", "8l", 0, 0.246, 0.3312], ["Ti", "2b", 0, 0.5, 0.5], ["Rh", "2c", 0.5, 0.5, 0], ["Rh", "4i", 0, 0, 0.1581], ["Rh", "4j", 0.5, 0, 0.3271]], "relaxed_in": "r²SCAN", "starting_structure": "a calculated one from the Alexandria database"}, "values": {"sites": {"Zr1": {"Vzz_1e21_V_per_m2": -2.14, "asymmetry": 0.22, "isotope": "91Zr", "quadrupole_coupling_size_MHz": 9.09, "highest_NQR_line_MHz": 2.7}, "Zr2": {"Vzz_1e21_V_per_m2": 2.33, "asymmetry": 0.65, "isotope": "91Zr", "quadrupole_coupling_size_MHz": 9.91, "highest_NQR_line_MHz": 2.78}, "Ti": {"Vzz_1e21_V_per_m2": -0.46, "asymmetry": 0.49, "Vzz_axis": "along c", "isotope": "49Ti", "quadrupole_coupling_size_MHz": 2.73, "highest_NQR_line_MHz": 0.572}, "Rh1": {"Vzz_1e21_V_per_m2": -7.73, "asymmetry": 0.21}, "Rh2": {"Vzz_1e21_V_per_m2": 3.33, "asymmetry": 0.58}, "Rh3": {"Vzz_1e21_V_per_m2": -0.87, "asymmetry": 0.13}}}, "ground_state": {"method": "r²SCAN", "program": "dft", "energy_above_hull_meV_per_atom": 77, "magnetic_order": "ferromagnetic"}, "notes_on_the_results": {"notes": ["At Ti, a coarser mesh of k-points changes the gradient by 6%.", "At Zr1, Zr2, Rh1, Rh2 and Rh3, a coarser mesh of k-points may change the gradient by up to a quarter, or by 0.04 × 10²¹ V/m² where it is small."]}, "run_times": {"this_property": ["r²SCAN single point with electric field gradients, 2 runs (12 atoms, spin-polarised): 22 s (432 k-points) and 54 s (960 k-points) on 16 vCPUs (AMD EPYC)."]}}